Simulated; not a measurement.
{"case": "As in place of Ge or Si at the interface of SiO₂ on Si₀.₅Ge₀.₅(001)", "method": "The results below are calculated by density functional theory, and not measured. Each follows the name of its functional. The learned potential PET-MAD relaxed 354 starting structures. From its lowest and displacements of the best, r²SCAN in our DFT code (PAW, 500 eV, Gaussian smearing of 0.1 eV) relaxed 31 to 0.02 eV/Å on a shifted 3×3 k-mesh, and gave the listed sites' values on 5×5. The slab has a dipole correction. Its two ends are held, at the distance that PET-MAD's relaxation or else the clean cell gave, unless r²SCAN's stress across it was over 0.3 GPa and so reset that. HSE06, also in our DFT code, ran on the whole cell at r²SCAN's structures. Its value is its difference from r²SCAN on 2×2, added to r²SCAN's. Taking that on 2×2 with another shift instead moves the energies and shifts that are given by up to 0.11 eV. For the lower density, only each region's lowest site, and any undistorted rival of a distorted one, were relaxed again by r²SCAN in a wider cell, with spin where they had it and values on 3×3. The meshes leave a change of under about 0.03 eV between the densities unresolved. A site has spin only where a moment is given, but HSE06 also allows it on the others that have no wide gap. Nothing has spin–orbit coupling.", "check_against_measurements": "This method failed its check against measurements: at Si/SiO₂, r²SCAN missed six segregation energies from silicon's interior by 0.46 eV (root mean square), binding all five donors and acceptors 0.4 to 0.5 eV too weakly, and HSE06 did no better. Four energies that involve the oxide's interior put the dopant 2.5 to 4.6 eV too high there, and five potential steps missed measured changes in the band offset, mostly at unknown densities of dopant, by 1.06 eV, against 0.64 eV for guessing no change. No measurement tested the offsets themselves, which site is lowest, or any interface but SiO₂ on Si and on SiC.", "numerical_checks": "In 13 cases at insulators, r²SCAN single points in VASP came within 0.06 eV of our DFT code's for one segregation energy each and any shift, and a finer k-mesh moved those by up to 0.03 eV. A longer search found one lower site for that energy, of N by 0.18 eV, and a form of Se in Si that only a dense sheet can take.", "limits": "This is one ordered interface at 0 K, with one dopant atom in each cell. It has no steps, dislocations, vacancies, clusters or second phases, which can dominate a real sample, and nothing tests whether so much of the dopant would dissolve.", "interface": "Calculated figures here are r²SCAN's, unless another method is named. The slab has 30 Å of Si₀.₅Ge₀.₅(001), at r²SCAN's lattice constant (a = 5.549 Å), under 16 Å of SiO₂. The Si₀.₅Ge₀.₅ is an ordered stand-in for the random alloy, in which every atom has two Ge and two Si neighbours. Its top plane was made of pure Si, so that no Ge bonds to O. The oxide is one small network of SiO₄ tetrahedra, of about 2.2 g/cm³ on average, which stands in for the glass but repeats with the cell. The middle of its widest cage is about 3.0 Å from the nearest atom. No bond dangles, and hydrogen closes both outer faces. The cell has four Si atoms that bond both to O and to the semiconductor, with which they are counted. They lie in one plane, and each has two O neighbours. Two O atoms each bridge two of them. It is from 144 networks that were annealed by switching bonds under a model of springs. Of the denser ones, the learned potential PET-MAD picked and annealed four of low energy, and r²SCAN's energies chose among those. A real interface has many local structures, and this is only one. It was relaxed in r²SCAN with its top free, and its outer atoms at both ends are held from then on. Two dozen coolings of 3 ps with PET-MAD, which began at 700 to 1900 K, all returned to it.", "definitions": "The segregation energy is that of the cell with As on the lowest site found at the interface, less that with it on the lowest found in one side's interior, both in place of Ge or Si. It is negative where the dopant prefers the interface, which reaches from about 3.9 Å under the boundary to 3.4 Å over it. The boundary is the height at which Si₀.₅Ge₀.₅, below, meets SiO₂. The energies in sites count from that lowest site at the interface. Every cell is neutral and has one dopant, so in an interior too the dopants form a sheet. Its carriers can pass to the other side, 1 to 2 nm away, so that reference isn't a bulk crystal's at a set Fermi level. The shift, or potential step, is the rise that the dopant gives to the bands of SiO₂ against those of Si₀.₅Ge₀.₅, from the electrostatic potential at each side's deep atoms. As was also tried in place of O or as an interstitial, with DFT only where the potential put that near the lowest. Sites that replace different atoms are compared at the chemical potentials that the crystals Si, Ge and SiO₂ set, which is the oxygen-poor limit, with silica or germania in the quartz form.", "warnings": ["Some of these results are doubtful; see the notes after them."], "dopant_density_in_1e14_per_cm2": 1.62, "segregation_energy_eV": {"from the interior of Si₀.₅Ge₀.₅": {"r2SCAN": -0.05, "HSE06": -0.03}, "from the interior of SiO₂": {"r2SCAN": null, "HSE06": null}}, "potential_step_eV": {"r2SCAN": -0.63, "HSE06": -0.68}, "lowest_site_at_the_interface": {"relaxed_in": "r2SCAN", "place": "the second atomic layer of Si₀.₅Ge₀.₅", "sort": "in place of Ge", "height_over_the_boundary_A": -1.9, "neighbours": "3 Si at 2.38 to 2.39 Å and 1 Ge at 2.54 Å", "replaces_atom": 6}, "partition_energy_eV": {"inside SiO₂ less inside Si₀.₅Ge₀.₅": {"r2SCAN": null, "HSE06": null}}, "at_a_lower_density_in_r2SCAN": {"dopant_density_in_1e14_per_cm2": 0.81, "segregation_energy_eV": {"from the interior of Si₀.₅Ge₀.₅": -0.12, "from the interior of SiO₂": null}, "potential_step_eV": -0.45, "neighbours_at_the_interface": "3 Si at 2.40 to 2.41 Å and 1 Ge at 2.52 Å"}, "sites": [{"relaxed_in": "r2SCAN", "place": "the interior of Si₀.₅Ge₀.₅", "sort": "in place of Ge", "height_over_the_boundary_A": -14.3, "neighbours": "2 Si at 2.45 Å and 2 Ge at 2.51 Å", "replaces_atom": 41, "counts_as_the_interface": false, "energy_eV": {"r2SCAN": 0.05, "HSE06": 0.03}}, {"relaxed_in": "r2SCAN", "place": "the interior of Si₀.₅Ge₀.₅", "sort": "in place of Si", "height_over_the_boundary_A": -14.3, "neighbours": "2 Si at 2.45 Å and 2 Ge at 2.51 to 2.52 Å", "replaces_atom": 44, "counts_as_the_interface": false, "energy_eV": {"r2SCAN": 0.13}}, {"relaxed_in": "r2SCAN", "place": "the sixth atomic layer of Si₀.₅Ge₀.₅", "sort": "in place of Ge", "height_over_the_boundary_A": -7.4, "neighbours": "2 Si at 2.44 Å and 2 Ge at 2.50 to 2.53 Å", "replaces_atom": 23, "counts_as_the_interface": false, "energy_eV": {"r2SCAN": 0.09}, "raises_the_upper_ends_levels_against_the_lowers_by_eV": {"r2SCAN": -0.24}}, {"relaxed_in": "r2SCAN", "place": "the third atomic layer of Si₀.₅Ge₀.₅", "sort": "in place of Ge", "height_over_the_boundary_A": -3.2, "neighbours": "2 Si at 2.44 to 2.47 Å and 2 Ge at 2.49 to 2.52 Å", "replaces_atom": 11, "counts_as_the_interface": true, "energy_eV": {"r2SCAN": 0.14}, "potential_step_eV": {"r2SCAN": -0.38}}, {"relaxed_in": "r2SCAN", "place": "the second atomic layer of Si₀.₅Ge₀.₅", "sort": "in place of Ge", "height_over_the_boundary_A": -1.9, "neighbours": "3 Si at 2.38 to 2.39 Å and 1 Ge at 2.54 Å", "replaces_atom": 6, "counts_as_the_interface": true, "energy_eV": {"r2SCAN": 0.0, "HSE06": 0.0}, "potential_step_eV": {"r2SCAN": -0.63, "HSE06": -0.68}}, {"relaxed_in": "r2SCAN", "place": "the second atomic layer of Si₀.₅Ge₀.₅", "sort": "in place of Ge", "height_over_the_boundary_A": -1.8, "neighbours": "3 Si at 2.40 to 2.42 Å and 1 Ge at 2.50 Å", "replaces_atom": 7, "counts_as_the_interface": true, "energy_eV": {"r2SCAN": 0.02, "HSE06": 0.03}, "potential_step_eV": {"r2SCAN": -0.64, "HSE06": -0.69}}, {"relaxed_in": "r2SCAN", "place": "the second atomic layer of Si₀.₅Ge₀.₅", "sort": "in place of Si", "height_over_the_boundary_A": -1.8, "neighbours": "3 Si at 2.41 to 2.42 Å and 1 Ge at 2.57 Å", "replaces_atom": 5, "counts_as_the_interface": true, "energy_eV": {"r2SCAN": 0.12}, "potential_step_eV": {"r2SCAN": -0.73}}, {"relaxed_in": "r2SCAN", "place": "the first atomic layer of Si₀.₅Ge₀.₅", "sort": "in place of Si", "height_over_the_boundary_A": -0.6, "neighbours": "2 O at 1.79 to 1.81 Å, 1 Ge at 2.51 Å and 1 Si at 2.54 Å", "replaces_atom": 2, "counts_as_the_interface": true, "energy_eV": {"r2SCAN": 3.01}, "potential_step_eV": {"r2SCAN": -0.13}}, {"relaxed_in": "r2SCAN", "place": "the interior of SiO₂", "sort": "in place of Si", "height_over_the_boundary_A": 6.4, "neighbours": "4 O at 1.73 to 1.87 Å", "replaces_atom": 99, "moment_muB": {"r2SCAN": 1.0}, "counts_as_the_interface": false, "energy_eV": {"r2SCAN": 6.25, "HSE06": 6.1}}, {"relaxed_in": "r2SCAN", "place": "the interior of SiO₂", "sort": "in place of O", "height_over_the_boundary_A": 8.0, "neighbours": "2 Si at 2.33 Å", "replaces_atom": 124, "moved_off_that_site_A": 1.0, "moment_muB": {"r2SCAN": 1.0}, "counts_as_the_interface": false, "energy_eV": {"r2SCAN": 0.77}}, {"relaxed_in": "r2SCAN", "place": "the interior of SiO₂", "sort": "in place of Si", "height_over_the_boundary_A": 8.8, "neighbours": "4 O at 1.74 to 1.93 Å", "replaces_atom": 102, "moment_muB": {"r2SCAN": 1.0}, "counts_as_the_interface": false, "energy_eV": {"r2SCAN": 6.32}}], "change_in_an_electrons_potential_energy": {"about": "In r²SCAN, with the dopant on that lowest site: the median over the other atoms in slices of 4 Å, against the deep atoms of Si₀.₅Ge₀.₅.", "height_over_the_boundary_A": [-29, -25, -22, -18, -14, -10, -6, -2, 2, 6, 10, 14], "eV": [0.01, 0.01, 0.0, -0.01, -0.04, -0.11, -0.26, -0.55, -0.63, -0.63, -0.63, -0.63]}, "why_null": ["For r²SCAN's segregation energy from SiO₂, HSE06's segregation energy from SiO₂, r²SCAN's partition energy, HSE06's partition energy and the lower density's energy from SiO₂: such values for the interior of SiO₂ missed measurements by 2.5 eV or more, so the calculated energies in the oxide are given only in sites."], "structures": {"about": "Cartesian positions in Å, both relaxed in r²SCAN. The doped one has the lowest site at the interface, and began from PET-MAD's relaxed structure. Atoms count from 1.", "cell": [[7.8476, 0.0, 0.0], [0.0, 7.8476, 0.0], [0.0, 0.0, 60.2923]], "boundary_z": 37.01, "held_atoms": [81, 82, 83, 84, 85, 86, 87, 88, 89, 90, 91, 92, 93, 94, 95, 96, 100, 104, 105, 116, 118, 119, 120, 121, 128, 129, 136, 147, 151, 164], "clean": ["Si 3.935 1.485 36.465", "Si 3.934 6.178 36.492", "Si 0.022 1.631 36.516", "Si 7.799 6.354 36.513", "Si 5.907 1.876 35.210", "Ge 5.880 5.977 35.155", "Ge 1.969 1.931 35.192", "Si 1.937 5.871 35.258", "Ge 5.925 3.896 33.881", "Si 5.856 0.029 33.719", "Ge 1.991 7.792 33.775", "Si 1.926 3.933 33.876", "Ge 3.903 3.900 32.489", "Si 3.929 0.024 32.372", "Ge 7.838 7.802 32.385", "Si 0.021 3.930 32.461", "Si 3.930 1.968 31.041", "Ge 3.905 5.878 31.046", "Ge 7.832 1.985 31.045", "Si 0.022 5.831 31.035", "Si 5.863 1.946 29.663", "Ge 5.907 5.883 29.653", "Ge 1.979 1.999 29.646", "Si 1.946 5.841 29.654", "Ge 5.908 3.891 28.256", "Si 5.863 0.013 28.283", "Ge 1.985 7.820 28.283", "Si 1.940 3.941 28.245", "Ge 3.904 3.894 26.869", "Si 3.944 0.013 26.889", "Ge 7.826 7.821 26.893", "Si 0.017 3.939 26.867", "Si 3.944 1.930 25.491", "Ge 3.903 5.905 25.492", "Ge 7.826 1.972 25.492", "Si 0.017 5.866 25.491", "Si 5.866 1.933 24.104", "Ge 5.906 5.907 24.102", "Ge 1.983 1.974 24.104", "Si 1.941 5.864 24.106", "Ge 5.907 3.897 22.720", "Si 5.865 0.016 22.711", "Ge 1.983 7.820 22.713", "Si 1.941 3.939 22.720", "Ge 3.901 3.898 21.332", "Si 3.943 0.016 21.325", "Ge 7.826 7.822 21.326", "Si 0.019 3.939 21.331", "Si 3.942 1.939 19.941", "Ge 3.902 5.902 19.941", "Ge 7.826 1.980 19.941", "Si 0.019 5.861 19.941", "Si 5.865 1.939 18.554", "Ge 5.906 5.903 18.552", "Ge 1.982 1.981 18.552", "Si 1.941 5.862 18.554", "Ge 5.907 3.898 17.164", "Si 5.864 0.017 17.167", "Ge 1.983 7.822 17.166", "Si 1.940 3.941 17.165", "Ge 3.901 3.900 15.779", "Si 3.943 0.017 15.777", "Ge 7.824 7.824 15.780", "Si 0.019 3.941 15.776", "Si 3.941 1.941 14.391", "Ge 3.903 5.904 14.390", "Ge 7.827 1.979 14.390", "Si 0.017 5.865 14.391", "Si 5.864 1.942 13.008", "Ge 5.907 5.904 12.999", "Ge 1.983 1.980 12.999", "Si 1.940 5.866 13.008", "Ge 5.915 3.896 11.613", "Si 5.855 0.023 11.621", "Ge 1.991 7.820 11.613", "Si 1.932 3.947 11.621", "Ge 3.897 3.902 10.248", "Si 3.947 0.019 10.216", "Ge 7.821 7.825 10.248", "Si 0.023 3.943 10.216", "Si 3.924 1.962 8.850", "Ge 3.924 5.886 8.850", "Ge 0.000 1.962 8.850", "Si 0.000 5.886 8.850", "Si 5.886 1.962 7.463", "Ge 5.886 5.886 7.463", "Ge 1.962 1.962 7.463", "Si 1.962 5.886 7.463", "H 5.886 0.808 6.528", "H 5.886 3.116 6.528", "H 5.886 4.697 6.500", "H 5.886 7.075 6.500", "H 1.962 3.151 6.500", "H 1.962 0.773 6.500", "H 1.962 7.040 6.528", "H 1.962 4.732 6.528", "Si 3.317 4.917 39.231", "Si 2.543 6.625 47.849", "Si 4.702 6.402 43.521", "Si 1.276 5.886 52.466", "Si 2.407 2.810 44.075", "Si 6.101 1.882 45.882", "Si 5.127 5.834 49.516", "Si 1.563 0.877 51.573", "Si 4.183 4.765 52.261", "Si 7.362 7.456 44.523", "Si 4.293 2.177 39.441", "Si 2.154 5.763 45.045", "Si 3.389 7.517 41.107", "Si 3.296 1.524 46.653", "Si 0.172 6.763 49.862", "Si 5.273 3.320 43.318", "Si 0.854 0.900 42.207", "Si 5.178 2.858 48.457", "Si 0.302 4.100 38.575", "Si 4.535 1.782 51.199", "Si 6.879 2.539 40.665", "H 0.487 5.499 53.637", "H 5.272 0.819 52.019", "H 4.815 5.151 53.525", "H 0.978 2.011 52.295", "O 3.849 2.551 43.381", "O 1.325 2.146 43.108", "O 6.036 3.032 44.728", "O 1.849 4.416 38.824", "O 2.557 5.582 46.606", "O 3.882 6.501 48.743", "O 3.007 1.284 50.965", "O 4.755 5.722 51.084", "O 6.176 2.803 42.092", "O 2.504 0.290 47.296", "O 5.855 1.844 39.630", "O 2.329 2.160 45.544", "O 5.380 4.380 48.894", "O 4.597 7.319 42.179", "O 0.367 5.742 51.118", "O 0.260 1.508 40.841", "O 7.404 3.920 40.001", "O 7.552 0.121 43.010", "O 7.289 0.845 45.562", "O 0.726 6.501 44.964", "O 0.561 0.410 50.374", "O 3.892 2.276 37.886", "O 5.930 6.730 44.507", "O 3.322 6.622 44.335", "O 2.057 4.368 44.255", "O 1.745 7.447 52.578", "O 3.289 6.204 40.185", "O 1.200 6.335 48.694", "O 6.322 2.523 47.353", "O 2.573 4.925 52.368", "O 7.542 5.377 37.798", "O 0.031 0.067 37.059", "O 2.003 7.670 41.910", "O 5.282 1.914 49.764", "O 6.485 6.703 49.354", "O 0.110 2.722 37.735", "O 4.013 3.675 40.016", "O 3.507 1.010 40.217", "O 4.687 1.076 45.939", "O 4.097 5.304 37.863", "O 3.887 7.760 36.923", "O 4.933 4.870 43.086", "O 4.521 3.218 51.947", "O 3.714 2.624 47.778"], "doped": ["Si 3.924 1.489 36.451", "Si 3.908 6.195 36.464", "Si 0.040 1.623 36.505", "Si 7.837 6.355 36.489", "Si 5.908 1.873 35.246", "As 5.890 6.026 35.137", "Ge 1.971 1.924 35.176", "Si 1.938 5.868 35.204", "Ge 5.928 3.847 33.841", "Si 5.864 0.089 33.711", "Ge 1.995 7.801 33.747", "Si 1.923 3.919 33.868", "Ge 3.883 3.904 32.470", "Si 3.942 0.022 32.361", "Ge 7.836 7.795 32.367", "Si 0.044 3.943 32.440", "Si 3.949 1.967 31.036", "Ge 3.915 5.882 31.030", "Ge 7.828 1.992 31.038", "Si 0.027 5.827 31.015", "Si 5.868 1.946 29.651", "Ge 5.914 5.882 29.634", "Ge 1.989 1.992 29.643", "Si 1.952 5.843 29.642", "Ge 5.915 3.886 28.238", "Si 5.869 0.015 28.269", "Ge 1.995 7.816 28.264", "Si 1.947 3.940 28.243", "Ge 3.906 3.891 26.855", "Si 3.953 0.013 26.870", "Ge 7.831 7.818 26.876", "Si 0.029 3.937 26.856", "Si 3.952 1.929 25.474", "Ge 3.910 5.903 25.475", "Ge 7.833 1.972 25.476", "Si 0.026 5.862 25.477", "Si 5.872 1.932 24.086", "Ge 5.915 5.902 24.084", "Ge 1.991 1.973 24.086", "Si 1.947 5.862 24.088", "Ge 5.914 3.894 22.697", "Si 5.872 0.014 22.694", "Ge 1.990 7.818 22.693", "Si 1.947 3.938 22.700", "Ge 3.907 3.896 21.309", "Si 3.950 0.015 21.305", "Ge 7.831 7.820 21.305", "Si 0.027 3.938 21.308", "Si 3.948 1.937 19.917", "Ge 3.907 5.901 19.917", "Ge 7.832 1.979 19.916", "Si 0.025 5.859 19.917", "Si 5.870 1.938 18.528", "Ge 5.912 5.902 18.527", "Ge 1.989 1.979 18.526", "Si 1.946 5.861 18.528", "Ge 5.911 3.897 17.137", "Si 5.868 0.017 17.139", "Ge 1.987 7.821 17.137", "Si 1.945 3.941 17.138", "Ge 3.904 3.900 15.749", "Si 3.948 0.017 15.747", "Ge 7.828 7.823 15.750", "Si 0.024 3.941 15.747", "Si 3.944 1.940 14.359", "Ge 3.906 5.903 14.358", "Ge 7.830 1.979 14.358", "Si 0.020 5.864 14.359", "Si 5.867 1.942 12.974", "Ge 5.910 5.904 12.965", "Ge 1.986 1.980 12.965", "Si 1.943 5.866 12.974", "Ge 5.917 3.896 11.577", "Si 5.857 0.023 11.585", "Ge 1.993 7.820 11.577", "Si 1.933 3.947 11.585", "Ge 3.898 3.902 10.210", "Si 3.949 0.019 10.178", "Ge 7.822 7.826 10.210", "Si 0.025 3.943 10.178", "Si 3.924 1.962 8.810", "Ge 3.924 5.886 8.810", "Ge 0.000 1.962 8.810", "Si 0.000 5.886 8.810", "Si 5.886 1.962 7.422", "Ge 5.886 5.886 7.422", "Ge 1.962 1.962 7.422", "Si 1.962 5.886 7.422", "H 5.886 0.808 6.488", "H 5.886 3.116 6.488", "H 5.886 4.697 6.459", "H 5.886 7.075 6.459", "H 1.962 3.151 6.459", "H 1.962 0.773 6.459", "H 1.962 7.040 6.488", "H 1.962 4.732 6.488", "Si 3.334 4.947 39.180", "Si 2.547 6.623 47.842", "Si 4.711 6.407 43.510", "Si 1.276 5.886 52.466", "Si 2.429 2.807 44.054", "Si 6.117 1.884 45.874", "Si 5.128 5.829 49.515", "Si 1.563 0.877 51.573", "Si 4.183 4.765 52.261", "Si 7.376 7.463 44.508", "Si 4.293 2.202 39.428", "Si 2.162 5.760 45.033", "Si 3.401 7.530 41.084", "Si 3.308 1.520 46.636", "Si 0.174 6.763 49.860", "Si 5.298 3.327 43.307", "Si 0.867 0.900 42.179", "Si 5.181 2.854 48.451", "Si 0.317 4.100 38.537", "Si 4.535 1.782 51.199", "Si 6.896 2.559 40.642", "H 0.487 5.499 53.637", "H 5.272 0.819 52.019", "H 4.815 5.151 53.525", "H 0.978 2.011 52.295", "O 3.877 2.554 43.370", "O 1.360 2.146 43.070", "O 6.062 3.032 44.716", "O 1.852 4.494 38.764", "O 2.552 5.579 46.598", "O 3.884 6.494 48.738", "O 3.007 1.284 50.965", "O 4.755 5.722 51.084", "O 6.200 2.826 42.073", "O 2.518 0.285 47.281", "O 5.860 1.884 39.607", "O 2.343 2.147 45.520", "O 5.382 4.375 48.895", "O 4.597 7.318 42.166", "O 0.367 5.742 51.118", "O 0.263 1.511 40.818", "O 7.439 3.935 39.977", "O 7.565 0.139 42.999", "O 7.306 0.846 45.557", "O 0.736 6.500 44.938", "O 0.560 0.410 50.375", "O 3.871 2.271 37.879", "O 5.941 6.744 44.490", "O 3.333 6.620 44.330", "O 2.073 4.363 44.244", "O 1.745 7.447 52.578", "O 3.331 6.247 40.117", "O 1.203 6.343 48.690", "O 6.328 2.523 47.349", "O 2.573 4.925 52.368", "O 7.507 5.333 37.716", "O 0.035 0.049 37.053", "O 2.001 7.655 41.872", "O 5.277 1.911 49.761", "O 6.487 6.699 49.353", "O 0.155 2.694 37.744", "O 4.002 3.705 39.985", "O 3.521 1.048 40.235", "O 4.702 1.078 45.925", "O 4.133 5.295 37.805", "O 3.881 7.757 36.917", "O 4.951 4.875 43.080", "O 4.521 3.218 51.947", "O 3.720 2.621 47.762"]}, "notes_on_the_results": {"warnings": ["The doped cell has a partly filled band. So its step includes the band bending in Si₀.₅Ge₀.₅ by any carriers that balance the dopant's charge, and isn't a change in the band offset."]}, "run_times": ["r²SCAN relaxation in our DFT code, 35 runs (165 to 330 atoms): 161 to 1,750 s each on 16 vCPUs (AMD EPYC).", "search of the dopant's sites with the learned potential PET-MAD (165 atoms): 1,602 s on 16 vCPUs (AMD EPYC).", "r²SCAN single point in our DFT code, 30 runs (2 to 165 atoms): 6 to 357 s each on 16 vCPUs (AMD EPYC).", "r²SCAN single point in our DFT code, 7 runs (165 to 330 atoms): 165 to 494 s each on 32 vCPUs (AMD EPYC).", "HSE06 single point in our DFT code, 4 runs (2 to 165 atoms): 6 to 212 s each on 16 vCPUs (AMD EPYC).", "HSE06 single point in our DFT code, 9 runs (165 atoms): 173 to 330 s each on 32 vCPUs (AMD EPYC).", "r²SCAN relaxation in our DFT code, 3 runs (330 atoms): 372 to 920 s each on 32 vCPUs (AMD EPYC).", "r²SCAN single point in our DFT code (330 atoms): 531 s on 60 vCPUs (Intel Xeon).", "r²SCAN band edges of a bulk crystal in our DFT code, 2 runs (8 atoms): 5 to 12 s each on 16 vCPUs (AMD EPYC).", "HSE06 band edges of a bulk crystal in our DFT code (8 atoms): 25 s on 16 vCPUs (AMD EPYC)."]}